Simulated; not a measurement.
{"title": "Diffusion of V through NbSi₂, by Nb vacancies", "series": ["Guests in NbSi₂, on the Nb site", "V in silicides, on a metal's site"], "method": "Plane-wave PAW DFT in our DFT code, in a neutral periodic cell of the ideal crystal, of fixed size, at 0 K, with no zero-point energy or spin–orbit coupling. The learned potentials PET-MAD-S 1.6 and PET-OMat-S 1.0 proposed starting structures, and give none of the values. r²SCAN relaxed them with quicker settings: a 2×2×2 k-mesh, a smearing of 0.2 eV, coarser grids, larger cores for a host's late metals, and plane waves that fade out around 390 eV. r²SCAN's energies are single points at those structures, on a 5×5×5 mesh (interpolated from a coarser one) with that cutoff at 390 eV and a search for lower electronic and magnetic states, and are extrapolated from a smearing of 0.1 eV to none. PBEsol, RPBE and optB86b-vdW gave single points on the coarse mesh, with spin only where r²SCAN has moments and with those structures stretched to each one's own lattice, and take r²SCAN's correction for the mesh.", "search": "As the barrier was high, each potential led a search of its own. In the one that is kept, the potential found 15 forms and tried 53 paths between them. Over both, r²SCAN made 30 relaxations, screened the saddles that could matter by single points, and made 18 climbing-image elastic bands, from bent starts. No saddle's vibrations were calculated. The search allows one vacancy, within 5.9 Å of the guest, and at most one host atom on a wrong site, so it leaves out clusters of vacancies. This is diffusion through the perfect lattice, while in a real film grain boundaries are often much faster.", "definitions": "The migration barrier is the highest saddle of the lowest path found on which the guest can travel without end, over the defect's lowest form. The pair has to travel as a whole, so the vacancy must also get round the guest, or leave it and come back. A binding energy is positive where the two attract. The activation energies are the highest saddle over the lone guest on its site, with and without the cost of making the vacancy, and hold at low temperature while few guests are paired. But where a vacancy costs less than the binding energy, most guests on these sites are paired in equilibrium, so the one with equilibrium vacancies counts from the pair, and equals the migration barrier. Clusters aren't allowed for. A guest that prefers another sort of site has to pay that difference too. A removed host atom goes to a reservoir at either of two limits. Each is where the host meets that pure element (body-centred cubic Nb; diamond-cubic Si) or, if that comes first, where the other element's vacancies cost nothing. Each method has its own limits, which are named as in r²SCAN. These are outer bounds, which ignore antisites, the host's other compounds and any that the guest would form. A relaxation volume is by how much the defect would swell the crystal at a fixed shape (which the bulk modulus also assumes), and directions are on the conventional cell's three axes.", "known_errors": "Against measurements, the main method's activation energies with equilibrium vacancies, taken at a pure element's chemical potential or midway between the two and not at these records' narrower limits, were 51% off on average (2.25 eV, and at worst 101% too high, for Mo in MoSi₂) for 10 cases in TiC, ZrC, NbC, NiAl, MoSi₂, TiSi₂, CoSi₂ and TiN, and 9 were too high. That misses our mark for the values. The other functionals erred alike. The cell's size and the search's limits explain a part. The rest, which wasn't tested, is probably that real samples are off stoichiometry, and diffuse by clusters of defects or along boundaries. So diffusion in a real film may be many decades faster. The barrier wasn't checked apart from the other terms. In tests, a final mesh 1.6 times as dense moved 9 barriers by 0.01 eV on average (0.4% of their size, and 0.03 eV at most), and 21 vacancies' formation energies by 0.03 eV on average (1.4% of their size, and 0.13 eV at most). Cells of twice the size moved 14 barriers by 0.09 eV on average (3.0% of their size, and 0.39 eV at most), and 12 vacancies' formation energies by 0.07 eV on average (2.3% of their size, and 0.29 eV at most). VASP in our DFT code's place moved 7 barriers by 0.01 eV on average (0.3% of their size, and 0.02 eV at most), and 4 vacancies' formation energies by 0.01 eV on average (0.3% of their size, and 0.02 eV at most). The search can miss a lower path or form. Of 53 routes that a test searched again, twice as hard and with other potentials, 4 ended with a saddle or a resting form over 0.1 eV lower, and 2 with one that much higher, by up to 23% of the barrier. Binding energies are less sure in proportion. The denser mesh moved 7 of them by 0.03 eV on average (9% of their size, and 0.06 eV at most), and the larger cells moved 10 by 0.04 eV (10%, and 0.14 eV at most).", "doubts": ["Some of these results are doubtful; see the notes after them."], "host": {"name": "NbSi₂", "structure": "CrSi₂ type", "space_group": "P6_222 (180)", "r²SCAN lattice constants, Å": [4.795, 4.795, 6.582], "r²SCAN bulk modulus, GPa": 185, "supercell": "162 sites, at least 13.16 Å from their images", "formation energy, eV per atom": {"r²SCAN": -0.54, "PBEsol": -0.66, "RPBE": -0.53, "optB86b-vdW": -0.53}, "r²SCAN mean Bader charges, e": {"Nb": 0.9, "Si": -0.45}, "r²SCAN chemical potentials, in eV from the pure elements'": {"Nb-rich": {"Nb": 0.0, "Si": -0.8}, "Si-rich": {"Nb": -1.61, "Si": 0.0}}}, "values": {"migration barrier, eV": {"r²SCAN": 4.99, "PBEsol": 4.96, "RPBE": 4.7, "optB86b-vdW": 4.8}, "vacancy's formation energy, eV": {"against pure Nb": {"r²SCAN": 3.97, "PBEsol": 3.84, "RPBE": 3.58, "optB86b-vdW": 3.65}, "Nb-rich": {"r²SCAN": 3.97, "PBEsol": 3.84, "RPBE": 3.58, "optB86b-vdW": 3.65}, "Si-rich": {"r²SCAN": 2.36, "PBEsol": 1.87, "RPBE": 2.0, "optB86b-vdW": 2.05}}, "activation energy with equilibrium vacancies, eV": {"Nb-rich": {"r²SCAN": 8.85, "PBEsol": 8.71, "RPBE": 8.2, "optB86b-vdW": 8.36}, "Si-rich": {"r²SCAN": 7.25, "PBEsol": 6.73, "RPBE": 6.62, "optB86b-vdW": 6.76}}, "binding energy of the lowest pair, eV": {"r²SCAN": 0.1, "PBEsol": 0.1, "RPBE": 0.08, "optB86b-vdW": 0.09}, "activation energy at a fixed concentration of vacancies, eV": {"r²SCAN": 4.88, "PBEsol": 4.87, "RPBE": 4.62, "optB86b-vdW": 4.71}, "r²SCAN binding energy of a pair 4.79 Å apart, partly with the quicker settings, eV": -0.01, "the path's highest hop that moves the guest": {"in which": "the guest moves 3.31 Å", "its top over the lowest pair, eV": {"r²SCAN": 4.31, "PBEsol": 4.55, "RPBE": 4.18, "optB86b-vdW": 4.33}}, "directions": "That barrier is for travel in all three dimensions.", "agreement": "r²SCAN, PBEsol, RPBE and optB86b-vdW put the migration barrier from 4.70 to 4.99 eV, a spread of 6% of r²SCAN's value."}, "rates": {"about": "Each is log₁₀ of a rate in s⁻¹, as ν exp(−E/kT) with that functional's energy. ν is 4.8 THz, the frequency in a sine-shaped well of the limiting hop's r²SCAN height, length and mass. That leaves out the entropy and the number of equivalent hops, which can add two or more decades, and an error of 0.1 eV is 0.75 decades at 400 °C.", "one pair's passages over the highest saddle": {"100 °C": {"r²SCAN": -54.6, "PBEsol": -54.4, "RPBE": -50.8, "optB86b-vdW": -52.1}, "400 °C": {"r²SCAN": -24.6, "PBEsol": -24.5, "RPBE": -22.5, "optB86b-vdW": -23.2}, "800 °C": {"r²SCAN": -10.7, "PBEsol": -10.6, "RPBE": -9.4, "optB86b-vdW": -9.8}}}, "the lowest form, in r²SCAN": {"form": "The guest is on a site of Nb, 0.04 Å from its centre. Empty site: Nb (3.3 Å from the guest).", "guest's nearest atoms' distances, Å": {"Si": [2.52, 2.54, 2.55, 2.56, 2.66, 2.67, 2.67, 2.68, 2.68, 2.79], "Nb": [3.23, 3.24, 3.27]}, "guest's Bader charge, e": 0.91, "guest's Bader volume, Å³": 10.3, "guest's moment, μB": 0.0, "relaxation volume, Å³": -10.5, "atoms around the guest (x y z from it, Å)": "Si 1.20 -0.64 -2.13; Si -1.25 0.66 -2.11; Si -1.23 -0.55 2.16; Si 1.17 0.67 2.18; Si 2.32 1.30 0.03; Si -0.10 2.67 0.11; Si 2.34 -1.29 0.04; Si -2.36 -1.28 0.02; Si -2.28 1.41 0.12; Si -0.02 -2.79 0.03; Nb 1.18 2.08 -2.16; Nb -1.21 -2.07 -2.17; Nb 1.19 -2.07 2.23"}, "the highest saddle, in r²SCAN": {"on a hop in which": "an atom of Nb moves 3.3 Å", "that atom's nearest atoms' distances, Å": {"Si": [2.45, 2.46, 2.47, 2.49, 2.99, 3.03, 3.04, 3.09]}, "guest's nearest atoms' distances, Å": {"Si": [2.4, 2.51, 2.52, 2.6, 2.64, 2.66, 2.69, 2.77, 2.8, 2.89]}, "guest's Bader charge, e": 0.9, "guest's Bader volume, Å³": 10.3, "guest's moment, μB": 0.01, "relaxation volume, Å³": -2.1, "atoms around the guest (x y z from it, Å)": "Si -1.08 0.55 -2.07; Si 1.19 0.68 2.11; Si -1.27 -0.60 2.09; Si 1.19 -0.61 -2.22; Si 2.32 -1.27 -0.06; Si 2.31 1.32 -0.06; Si -2.38 -1.25 -0.08; Si -0.04 -2.77 -0.07; Si 0.01 2.80 0.00; Si -2.51 1.44 -0.15; Nb 1.15 -2.04 2.13; Nb -1.25 2.10 2.12; Nb 1.13 2.12 -2.25; Nb -1.24 -2.05 -2.28"}, "path": {"about": "Energies here are r²SCAN's with the quicker settings, over form A, which is the lowest with the final ones. These hops can be repeated without end, and each round advances the guest by 2.19 Å along [0 0 1] on average.", "forms": {"A": {"energy, eV": 0.0, "form": "The guest is on a site of Nb, 0.04 Å from its centre. Empty site: Nb (3.3 Å from the guest)."}, "B": {"energy, eV": 0.13, "form": "The guest is on a site of Nb, 0.01 Å from its centre. Empty site: Nb (5.0 Å from the guest)."}, "C": {"energy, eV": 0.18, "form": "The guest is on a site of Nb, 0.02 Å from its centre. Empty site: Nb (4.7 Å from the guest)."}, "D": {"energy, eV": 0.11, "form": "The guest is on a site of Nb, 0.02 Å from its centre. Empty site: Nb (4.8 Å from the guest)."}}, "hops": [{"from": "A", "to": "B", "in which": "an atom of Nb moves 3.29 Å", "top, eV": 4.86}, {"from": "B", "to": "C", "in which": "an atom of Nb moves 3.3 Å", "top, eV": 5.02}, {"from": "C", "to": "D", "in which": "an atom of Nb moves 3.29 Å", "top, eV": 5.03}, {"from": "D", "to": "A", "in which": "an atom of Nb moves 3.29 Å", "top, eV": 4.79}, {"from": "A", "to": "A", "in which": "the guest moves 3.31 Å", "top, eV": 4.34}]}, "notes_on_the_results": {"doubts": ["A host atom's hop limits the path, and atoms can take wrong sites well under its top. Cycles with two host atoms on wrong sites weren't tried, so the barrier is an upper bound."]}, "run_times": ["r²SCAN relaxation of the perfect supercell, in our DFT code (162 atoms): 75 s on 16 vCPUs (AMD EPYC).", "r²SCAN single points at the full cutoff, on the fine mesh with a search for lower electronic states, and on the coarse mesh, in our DFT code, 9 runs (161 to 162 atoms): 26 to 50 s each on one H100.", "single points in PBEsol, RPBE, optB86b-vdW, in our DFT code, 4 runs (161 to 162 atoms): 13 to 75 s each on one H100.", "relaxations of a reference crystal or molecule in each functional, in our DFT code, 8 runs (1 to 9 atoms): 5 to 38 s each on 8 vCPUs (AMD EPYC).", "a search for forms and paths with the learned potential PET-OMat-S 1.0, which only proposes structures (161 atoms): 795 s on 8 vCPUs (AMD EPYC).", "a stretch of the search for the lowest path, which is many r²SCAN relaxations and elastic bands, in our DFT code, 2 runs (161 atoms): 626 to 1,217 s each on one H100.", "a search for forms and paths with the learned potential PET-MAD-S 1.6, which only proposes structures (161 atoms): 909 s on 8 vCPUs (Intel Xeon).", "a search for single sites' forms with the learned potential PET-OMat-S 1.0, which only proposes structures, 2 runs (161 to 162 atoms): 50 to 411 s each on 4 vCPUs (AMD EPYC).", "r²SCAN relaxations of one site, in our DFT code, 2 runs (161 to 162 atoms): 396 to 422 s each on 8 vCPUs (AMD EPYC, AMD EPYC 9755)."]}